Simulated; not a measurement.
{"formula": "CaLa2Ru6P6", "space_group": "Immm", "property": "relaxed structure and formation energy", "method": {"name": "r²SCAN", "program": "dft", "known_error": "On compounds other than oxides and halides in our tests, it missed measured formation enthalpies by 0.06 eV per atom and volumes by 1.6% on average. Its competing phases and elements may have used any of our builds. Put on one zero, their energies agreed within 0.13 meV per atom in nine of ten, but about one magnetic run in fifty ended in another state."}, "notes": ["A learned potential took the relaxation's first steps, and DFT finished it. No distortion of lower symmetry was looked for, except any that an order of spins or orbitals brings, so the crystal may be unstable against one.", "The hull is built from a list of measured and predicted phases of these elements, in the same method. Most of those were relaxed by a learned potential and then loosely by DFT, which in a few left the potential's cell as it was.", "In our tests the cohesive energies of 22 transition metals missed by 0.4 eV per atom on average, and a compound carries its elements' errors in proportion.", "The states at the Fermi level are averaged over about 0.1 eV.", "A label such as Ru1 counts that element's sites, in the structure's order.", "Our list of phases has no other structure of this formula, so none was compared."], "structure": {"cell": {"a": 4.032, "b": 10.736, "c": 12.08}, "sites": [["Ca", "2a", 0, 0, 0], ["La", "4i", 0, 0, 0.3347], ["Ru", "4h", 0, 0.2599, 0.5], ["Ru", "8l", 0, 0.2442, 0.1667], ["P", "4g", 0, 0.3482, 0], ["P", "8l", 0, 0.3602, 0.3291]], "relaxed_in": "r²SCAN", "before_relaxation": {"source": "a calculated one, made by putting other elements into a structure from the Materials Project or the Crystallography Open Database and relaxing it with the learned potential PET-OMat", "space_group": "Immm", "cell": {"a": 4.056, "b": 10.55, "c": 12.181}, "sites": [["Ca", "2a", 0, 0, 0], ["La", "4i", 0, 0, 0.3363], ["Ru", "4h", 0, 0.2612, 0.5], ["Ru", "8l", 0, 0.244, 0.1672], ["P", "4g", 0, 0.3495, 0], ["P", "8l", 0, 0.3643, 0.3296]]}}, "values": {"formation_energy_eV_per_atom": -1.11, "energy_above_hull_meV_per_atom": 2, "cohesive_energy_eV_per_atom": 5.65, "band_gap_eV": 0.0, "states_at_fermi_level_per_eV_per_atom": 0.42, "unenhanced_sommerfeld_coefficient_mJ_per_K2_per_mol_of_atoms": 0.98, "density_g_per_cm3": 7.05, "volume_Å3_per_atom": 17.43, "magnetic_order": "none", "dimensions_of_bonding": 3, "is_polar": false, "nearest_neighbours_Å": {"Ru–P": 2.3, "La–P": 3.2, "Ca–P": 3.25}, "neighbours": {"Ca": "8 P at 3.25 Å [distorted CaP₈ cube; 2 more P at 3.74 Å]", "La": "8 P (4 at 3.20 and 4 at 3.27 Å), 8 Ru (2 at 3.31, 4 at 3.41 and 2 at 3.43 Å), 3 La (1 at 3.99 and 2 at 4.03 Å) and 1 Ca at 4.04 Å [distorted LaP₈ cube; 2 more P at 3.87 Å]", "Ru1": "4 P at 2.33 Å, 4 Ru at 2.85 Å, 2 Ca at 3.27 Å and 2 La at 3.43 Å [RuP₄ tetrahedron, angles 103 to 125°]", "Ru2": "4 P (1 at 2.30, 2 at 2.31 and 1 at 2.32 Å), 4 Ru at 2.85 Å, 1 Ca at 3.31 Å and 3 La (1 at 3.31 and 2 at 3.41 Å) [RuP₄ tetrahedron, angles 104 to 122°]", "P1": "4 Ru (2 at 2.30 and 2 at 2.33 Å) and 4 La at 3.27 Å", "P2": "4 Ru (2 at 2.31, 1 at 2.32 and 1 at 2.33 Å), 2 La at 3.20 Å and 2 Ca at 3.25 Å"}, "lowest_mixture_of_other_formulas": [{"formula": "LaRu2P2", "space_group": "I4/mmm", "share_of_atoms": 0.667, "formation_energy_eV_per_atom": -1.155, "structure_is_from": "the Materials Project"}, {"formula": "CaRu2P2", "space_group": "I4/mmm", "share_of_atoms": 0.333, "formation_energy_eV_per_atom": -1.028, "structure_is_from": "the Materials Project"}], "energy_above_that_mixture_meV_per_atom": 2}, "notes_on_the_results": {"notes": ["Through its 8 P, Ca shares faces with 2 Ca and 2 La, edges with 4 La and 8 Ru, and corners with 16 Ru. Through its 8 P, La shares faces with 1 Ca and 3 La, edges with 2 Ca, 2 La and 8 Ru, and corners with 16 Ru. Through its 4 P, Ru1 shares edges with 2 Ca, 2 La and 4 Ru, and corners with 8 La and 4 Ru (Ru–P–Ru 120°). Through its 4 P, Ru2 shares edges with 1 Ca, 3 La and 4 Ru, and corners with 4 Ca, 4 La and 4 Ru (Ru–P–Ru 120 to 122°).", "The formation energy is relative to fcc Ca, double hcp La, hcp Ru and black P (measured enthalpies usually start from red P or else from white P, which lies higher).", "No lower state came from starting with parallel spins."]}, "run_times": {"relaxation_and_ground_state": ["The learned potential PET-MAD, first guess at the structure, which DFT may not use (15 atoms): 16 s on 4 vCPUs (AMD EPYC).", "r²SCAN single point, 2 runs (15 atoms): 13 s (135 k-points, light settings) and 25 s (40 k-points, spin-polarised) on 4 vCPUs (AMD EPYC).", "r²SCAN single point, 3 runs (15 atoms): from 7 s (135 k-points, spin-polarised, light settings) to 12 s (324 k-points) on 16 vCPUs (AMD EPYC), summing to 29 s.", "r²SCAN relaxation (15 atoms, 135 k-points, 6 steps): 13 s on 16 vCPUs (AMD EPYC).", "r²SCAN single point with band energies (15 atoms, 160 k-points, bands at 135 k-points): 16 s on 16 vCPUs (AMD EPYC).", "Together these used 19 vCPU-minutes."]}}